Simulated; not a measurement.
{"formula": "Ba4La4Cu4O9(BO3)3", "space_group": "Pmm2", "property": "plasma frequency and Fermi velocity", "method": {"name": "r²SCAN+U (U = 3 eV on Cu)", "program": "The DFT code and BoltzTraP2 26.3.1", "known_error": "In our tests on 28 metals, its plasma frequencies missed the measured ones by 13% in the median and were mostly too high, most of all in the magnets Fe and FeSn, at 1.7 and 2.6 times the measured."}, "notes": ["BoltzTraP2 interpolated the bands from 546 irreducible k-points. The sums over the Fermi surface are at 300 K, without spin–orbit coupling. The plasma frequency is Drude's, unscreened. All electrons are taken to have one mean free path λ, which isn't calculated. Correlations that make electrons heavier are left out.", "These figures depend on the U, and this method can leave a real Mott insulator metallic.", "These are the figures of the magnetic order that is given, and can change much with that order.", "The remaining notes are on the crystal's structure and ground state.", "r²SCAN+U can choose the wrong magnetic order, or give one to a crystal that really has none."], "caution": "Some of these results are doubtful; see the notes after them.", "structure": {"cell": {"a": 7.759, "b": 8.071, "c": 7.591}, "sites": [["Ba", "4i", 0.2585, 0.2548, 0], ["La", "4i", 0.2474, 0.2347, 0.4814], ["Cu", "1a", 0, 0, 0.2457], ["Cu", "1b", 0, 0.5, 0.2863], ["Cu", "1c", 0.5, 0, 0.2574], ["Cu", "1d", 0.5, 0.5, 0.257], ["B", "1a", 0, 0, 0.7671], ["B", "1b", 0, 0.5, 0.7665], ["B", "1c", 0.5, 0, 0.7611], ["O", "1a", 0, 0, 0.9482], ["O", "1b", 0, 0.5, 0.9487], ["O", "1c", 0.5, 0, 0.943], ["O", "1d", 0.5, 0.5, 0.9747], ["O", "2e", 0.155, 0, 0.6772], ["O", "2e", 0.2509, 0, 0.283], ["O", "2f", 0.2484, 0.5, 0.3383], ["O", "2g", 0, 0.2497, 0.2789], ["O", "2g", 0, 0.3495, 0.6791], ["O", "2h", 0.5, 0.152, 0.6739], ["O", "2h", 0.5, 0.2504, 0.2833]], "relaxed_in": "r²SCAN+U (U = 3 eV on Cu)", "starting_structure": "a calculated one from the Alexandria database"}, "values": {"plasma_frequency_eV": 1.28, "rms_fermi_velocity_1e5_m_per_s": 3.84, "resistivity_times_mean_free_path_1e-16_ohm_m2": 119, "lowest_plasma_frequency_eV": 0.04, "highest_plasma_frequency_eV": 2.22, "resistivity_times_mean_free_path_along_best_axis_1e-16_ohm_m2": 39.6, "resistivity_times_mean_free_path_along_worst_axis_1e-16_ohm_m2": null, "spin_polarisation_of_current_percent": 23}, "ground_state": {"method": "r²SCAN+U", "program": "dft", "energy_above_hull_meV_per_atom": 79, "magnetic_order": "ferrimagnetic", "kind_of_order_is_decided_in_this_method": false}, "notes_on_the_results": {"notes": ["The plasma frequency is 2.22 eV along a, 0.08 along b and 0.04 along c, with a root mean square of 1.28.", "The resistivity times λ is 39.6 × 10⁻¹⁶ Ω m² along a, 24000 along b and 94000 along c, with a harmonic mean of 119. A product of over 999 isn't given as a value, since it is only rough, and the k-mesh's noise can make it far too low.", "The mean plasma frequency is 1.00 eV for the majority spin and 0.80 eV for the minority spin, which add in squares. In these sums the two spins have 0.02 and 0.04 states per eV and atom, with root-mean-square velocities of 4.87 and 3.04 × 10⁵ m/s. With one relaxation time, the current's spin polarisation is 23%, in favour of the majority spin.", "A plasma frequency under 0.2 eV may be mostly the k-mesh's noise.", "Its free electrons move almost only along one direction. Such a metal often opens a gap by a Peierls distortion, which needs a larger cell or less symmetry than the relaxation allows.", "The remaining notes are on the crystal's structure and ground state.", "The magnetic order is undecided, since the lowest states are too close to rank with confidence.", "Against the structure on which the magnetic orders were first compared, the lowest one's relaxation shifts atoms by up to 0.07 Å.", "The crystal comes out as a metal with its U, which suits insulators: a U favours moments, and an order of charges or orbitals that would open a gap can be missed."]}, "run_times": {"this_property": ["r²SCAN+U single point with band energies, 8 runs (33 atoms, 200 k-points, spin-polarised): from 1.7 min (bands at 36 k-points) to 7.8 min (bands at 320 k-points) on 16 vCPUs (AMD EPYC), summing to 43 min.", "BoltzTraP2, band interpolation and Boltzmann transport, 4 runs (33 atoms, 3 bands): from 2 s (36 irreducible k-points) to 3 s (546 irreducible k-points) on 4 vCPUs (Intel Xeon), summing to 9 s.", "Together these used 11 vCPU-hours."]}}